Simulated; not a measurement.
{"formula": "Nd3Pt4", "space_group": "R-3", "property": "plasma frequency and Fermi velocity", "method": {"name": "r²SCAN", "program": "Our DFT code and BoltzTraP2 26.3.1", "known_error": "In our tests on 28 metals, its plasma frequencies missed the measured ones by 13% in the median and were mostly too high, most of all in the magnets Fe and FeSn, at 1.7 and 2.6 times the measured."}, "notes": ["BoltzTraP2 interpolated the bands from 1136 irreducible k-points. The sums over the Fermi surface are at 300 K, without spin–orbit coupling. The plasma frequency is Drude's, unscreened. All electrons are taken to have one mean free path λ, which isn't calculated. Correlations that make electrons heavier are left out.", "The remaining notes are on the crystal's structure and ground state.", "Nd is calculated as trivalent, with its 4f electrons held in the core, so their moment and levels are left out. Its PAW file is pslibrary's, regenerated with an added f projector that was set by agreement with VASP.", "The ground state's values with spin–orbit coupling are our DFT code's without it, plus the changes that VASP finds in r²SCAN, since our DFT code can't add it with our PAW files that hold 4f electrons in the core."], "structure": {"cell": {"a": 13.659, "c": 5.799}, "sites": [["Nd", "18f", 0.0434, 0.209, 0.2399], ["Pt", "3a", 0, 0, 0], ["Pt", "3b", 0, 0, 0.5], ["Pt", "18f", 0.0552, 0.4454, 0.388]], "relaxed_in": "r²SCAN", "starting_structure": "a calculated one from the Materials Project"}, "values": {"plasma_frequency_eV": 2.7, "rms_fermi_velocity_1e5_m_per_s": 3.79, "resistivity_times_mean_free_path_1e-16_ohm_m2": 28.0, "lowest_plasma_frequency_eV": 2.36, "highest_plasma_frequency_eV": 3.28, "resistivity_times_mean_free_path_along_best_axis_1e-16_ohm_m2": 20.5, "resistivity_times_mean_free_path_along_worst_axis_1e-16_ohm_m2": 34.3}, "ground_state": {"method": "r²SCAN", "program": "our DFT code", "energy_above_hull_meV_per_atom": 11, "magnetic_order_without_4f_moments": "none"}, "notes_on_the_results": {"notes": ["The plasma frequency is 2.36 eV in the ab plane and 3.28 along c, with a root mean square of 2.70. On their own k-mesh, these sums have 0.43 states per eV and atom at the Fermi level.", "The resistivity times λ is 34.3 × 10⁻¹⁶ Ω m² in the ab plane and 20.5 along c, with a harmonic mean of 28.0."]}, "run_times": {"this_property": ["Our DFT code, r²SCAN single point with band energies, 8 runs (14 atoms, 175 k-points): from 16 s (bands at 58 k-points) to 50 s (bands at 568 k-points) on 16 vCPUs (AMD EPYC), summing to 4.2 min.", "BoltzTraP2, band interpolation and Boltzmann transport, 4 runs (14 atoms, 6 bands): from 3 s (58 irreducible k-points) to 8 s (1,136 irreducible k-points) on 4 vCPUs (AMD EPYC), summing to 17 s.", "Together these used 69 vCPU-minutes."]}}